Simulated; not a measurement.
{"formula": "HfAl4C4", "space_group": "P-3m1", "property": "dilute substitutional solute", "of": {"solute": "Ir"}, "method": {"name": "r²SCAN supercell, relaxed in a fixed cell and corrected for its strain", "program": "dft", "known_error": "In pure non-magnetic metals, plain r²SCAN missed 22 measured heats of solution by 0.13 eV on average and up to 0.5, 32 changes of volume by 0.6 Å³ and up to 3.8, with transition metals' the worst, and 18 bindings with a vacancy by 0.07 eV and up to 0.2, and all three heats at saturation were 0.3 to 0.7 eV too high; no compound was checked."}, "notes": ["An element's sites are numbered in the order in which the structure lists them.", "The values leave out spin–orbit coupling."], "caution": "Some of these results are doubtful; see the notes after them.", "structure": {"cell": {"a": 3.326, "c": 21.924}, "sites": [["Hf", "2d", "1/3", "2/3", 0.0608], ["Al", "2c", 0, 0, 0.165], ["Al", "2c", 0, 0, 0.3514], ["Al", "2d", "1/3", "2/3", 0.5454], ["Al", "2d", "1/3", "2/3", 0.7322], ["C", "1a", 0, 0, 0], ["C", "1b", 0, 0, 0.5], ["C", "2c", 0, 0, 0.2531], ["C", "2d", "1/3", "2/3", 0.6328], ["C", "2d", "1/3", "2/3", 0.8768]], "relaxed_in": "r²SCAN", "starting_structure": "a calculated one from the Materials Cloud three-dimensional crystals database, as copied in the data set Massive Atomic Diversity"}, "values": {"replaces": "C", "site": ["C", "1b", 0, 0, 0.5], "heat_of_solution_from_its_element_eV": 0.86, "chemical_potential_of_the_replaced_atom_for_that_heat_from_its_element_eV": 0.0, "heat_of_solution_at_saturation_eV": 2.74, "change_of_volume_Å3_per_solute_atom": 10.3}, "ground_state": {"method": "r²SCAN", "program": "dft", "energy_above_hull_meV_per_atom": 12, "magnetic_order": "none"}, "notes_on_the_results": {"notes": ["One atom of Ir took the place of one of C or Al or Hf in a supercell of 126 atoms that repeats every 8.8 Å, and the atoms were relaxed in the fixed cell. Each of ten unlike sites was calculated.", "Its heat of solution on C2 is 0.86 eV, counted from fcc Ir (space group Fm-3m). That is for the growth of the host that favours the solute most, with a chemical potential, counted from the element at 0 K, of 0.00 eV for C, in equilibrium with elemental C. The heat would be 1.73 eV on C5, 1.91 eV on Al1, 1.91 eV on Hf, 2.39 eV on Al4, 2.54 eV on C4, 2.55 eV on Al2, 3.22 eV on C3, 3.23 eV on Al3 and 3.91 eV on C1, in the growth that favours each. At saturation the heat on C2 is 2.74 eV, with chemical potentials, counted from the elements at 0 K, of −1.89 eV for Ir and 0.00 eV for C, in equilibrium with elemental C, solid Al₄C₃ from the Materials Project and solid Ir₂Al₅ (structure by analogy). That heat depends on how stable solid Ir₂Al₅ really is, for which only a predicted structure was used. The higher the heat at saturation, the less dissolves.", "With the Ir on C2, relaxing moves the nearest atoms: 6 Al by between 0.08 Å inwards and 0.39 Å outwards. The Ir ends 0.78 Å off the site, and as nearest neighbours has 7 Al at 2.36 to 2.57 Å. By the cell's stress and the host's bulk modulus, each atom of Ir would swell the crystal by 10.3 Å³, or 88% of a mean atom's volume. For the fixed cell's strain, 0.03 eV has been taken off its energy there. For a large misfit, larger cells changed the heats by up to 0.2 eV in our three tests, and may change them by more. The Ir has next to no moment.", "On C5 the Ir would change the volume by +11.7 Å³, ends 0.58 Å off the site, has next to no moment, and has 4 Al at 2.36 to 2.62 Å and 3 Hf at 2.75 Å. On Al1 it would change the volume by +0.5 Å³, has next to no moment, and has 4 C at 1.94 to 2.09 Å. On Hf it would change the volume by −5.0 Å³, has next to no moment, and has 6 C at 2.23 to 2.49 Å. On Al4 it would change the volume by +0.0 Å³, has next to no moment, and has 4 C at 1.97 to 2.28 Å.", "No site between the atoms was calculated. Each cell was relaxed again after the Ir had been pushed 0.3 Å off its place, so that no symmetry could hold it. That lowered the cell's energy by 0.75 eV for the lone Ir on C2, and the results above are for that form. A lower form may still have been missed. Zero-point motion and the entropy of vibrations are left out."]}, "run_times": {"this_property": ["Choice of a supercell, 2 runs: 2 s each on 16 vCPUs (AMD EPYC).", "r²SCAN single point (18 atoms, 784 k-points): 49 s on 16 vCPUs (AMD EPYC).", "r²SCAN single point, 23 runs: from 45 s (18 atoms, 784 k-points) to 8.4 min (126 atoms, 112 k-points) on 16 vCPUs, summing to 84 min.", "r²SCAN single point (126 atoms, 112 k-points, spin-polarised): 7.9 min on 32 vCPUs (AMD EPYC).", "r²SCAN relaxation in a fixed cell, 32 runs (126 atoms, 12 k-points): from 52 s (5 steps) to 5.2 min (spin-polarised, 8 steps) on 16 vCPUs (AMD EPYC), summing to 60 min.", "Together these used 43 vCPU-hours.", "Its runs, timed or not, include those on the perfect crystal, but not any shared ones behind its elements' energies and its competing phases."]}}